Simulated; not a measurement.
{"formula": "Ti4NiZn3", "space_group": "P4/mmm", "property": "magnetic moments under pressure", "method": {"name": "r²SCAN, from cells of slightly less and more volume with the shape and atoms relaxed, at 0 K", "program": "dft", "known_error": "In our tests of r²SCAN on three strongly magnetic metals, the net moment's fall with pressure was within 12% of the measured one in two of them, but three times too small in YFe₂, and in 29 crystals whose d ln m/d ln V was 1 or more, another meta-GGA found no magnetic order in half, and typically differed by a factor of two in the rest."}, "notes": ["The remaining notes are on the crystal's structure and ground state.", "r²SCAN can give a metal moments that are too large, or that the real one lacks, and can choose the wrong order."], "structure": {"cell": {"a": 3.066, "c": 12.722}, "sites": [["Ti", "2g", 0, 0, 0.1121], ["Ti", "2g", 0, 0, 0.3696], ["Ni", "1c", 0.5, 0.5, 0], ["Zn", "1d", 0.5, 0.5, 0.5], ["Zn", "2h", 0.5, 0.5, 0.2401]], "relaxed_in": "r²SCAN", "starting_structure": "a calculated one from the Alexandria database"}, "values": {"log_moment_slope_with_log_volume": 1.56, "hydrostatic_bulk_modulus_GPa": 124}, "ground_state": {"method": "r²SCAN", "program": "dft", "energy_above_hull_meV_per_atom": 38, "magnetic_order": "antiferromagnetic"}, "notes_on_the_results": {"notes": ["With 2% less and more volume (steps of 0.02 in ln V), and the shape and atoms relaxed, in the same magnetic order, the pressure changes by +2.59 and −2.36 GPa, which is a bulk modulus of 124 GPa. Each 1% of volume changes a by 0.21% and c by 0.58%.", "The integral of the spin density's size, which is 0.53 μB per atom, changes by −3.25% when squeezed and by +3.00% when stretched, so d ln m/d ln V is 1.56."]}, "run_times": {"this_property": ["r²SCAN relaxation in a fixed cell, 7 runs (16 atoms, 392 k-points, spin-polarised): from 20 s to 28 s (both of those: 3 steps) on 16 vCPUs (AMD EPYC), summing to 2.7 min."]}}